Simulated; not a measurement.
{"formula": "InSe", "space_group": "P-6m2", "property": "vacancy", "of": {"defect": "In vacancy", "site": ["In", "2h", "1/3", "2/3", 0.4173], "charge": 0}, "method": {"name": "r²SCAN+rVV10 supercell, relaxed in a fixed cell", "program": "dft", "known_error": "In 25 pure metals the vacancy's energy was 0.3 eV from the measured one on average and up to 1.1 eV off, and five vacancies other than O's in compounds with a gap were 0.2 to 1.1 eV too low; no alloy or metallic compound was checked, and of magnetic compounds only two oxides, whose O vacancies were 0.3 and 0.9 eV too high."}, "notes": ["It is in a supercell of 72 atoms that repeats every 12.1 Å.", "In the compound the chemical potential of In is at most its element's, and wherever it is lower, the vacancy costs less by as much.", "This functional tends to spread holes that may really be localised, with a distortion and a deep level, and no starting structure was made to localise a single one.", "Only the neutral defect was calculated, though in a crystal with a gap a charged one may cost less.", "An element's sites are numbered in the order in which the structure lists them."], "caution": "Some of these results are doubtful; see the notes after them.", "structure": {"cell": {"a": 4.019, "c": 16.836}, "sites": [["In", "2g", 0, 0, 0.0827], ["In", "2h", "1/3", "2/3", 0.4173], ["Se", "2g", 0, 0, 0.342], ["Se", "2i", "2/3", "1/3", 0.158]], "relaxed_in": "r²SCAN+rVV10", "starting_structure": "a calculated one from the Materials Project"}, "values": {"formation_energy_with_its_atom_put_in_its_element_eV": 2.57, "the_same_with_no_atom_moved_eV": 3.96, "element_as": "fcc In (space group Fm-3m)", "change_of_net_moment_muB": null}, "ground_state": {"method": "r²SCAN+rVV10", "program": "dft", "energy_above_hull_meV_per_atom": 0, "magnetic_order": "none"}, "notes_on_the_results": {"notes": ["Of the sites that DFT relaxed, the cheapest is In2.", "Relaxing moves the nearest atoms: 3 Se by 0.50 Å inwards; 1 In by 1.39 Å inwards. The distances that shorten by 0.4 Å or more, to under 3.6 Å, are 3 In–Se from 4.67 to 2.91 Å and 6 Se–Se from 4.02 to 3.50 Å. Further out, 3 Se move by 0.6 Å.", "It has no moment in this cell, where both spins share an odd number of electrons equally, though a lone vacancy would have at least one unpaired. The crystal's gap in r²SCAN+rVV10 is 0.80 eV, and the vacancy leaves 1.0 holes in the valence band or near it. Electrons or holes crowd the band of so small a cell, and an estimate of that, 0.16 eV, has been taken off the energy. Even so, the vacancy's energy can lie 0.5 eV from a lone one's.", "A learned potential (PET-OMat) gave DFT its first guesses, and found no other low minimum by pushing the atoms around this vacancy. Two further starting structures for DFT had a new bond between two of the vacancy's anions. Those gave no clearly lower form. Also relaxed: In1 from its first guess, 0.01 eV higher (its largest move is In's 1.39 Å and its shortest new contact is In–Se at 2.91 Å); In1 from the undistorted crystal, 0.57 eV higher (its largest move is In's 1.48 Å and its shortest new contact is In–Se at 2.91 Å); In2 from the undistorted crystal, 0.68 eV higher (its largest move is In's 0.75 Å).", "The remaining notes are on the crystal's structure and ground state.", "At its size, the gap in r²SCAN+rVV10 is typically 20 to 40% too narrow, by our tests, and can be under half the real one."]}, "run_times": {"this_property": ["The learned potential PET-OMat, relaxations of a supercell with a vacancy (71 atoms, 2 defect positions): 59 s on 16 vCPUs (AMD EPYC).", "r²SCAN+rVV10 relaxation in a fixed cell, 7 runs (2×2×2 k-mesh): from 52 s (71 atoms, 4 steps) to 3.2 min (71 atoms, 12 steps) on 16 vCPUs (AMD EPYC), summing to 14 min.", "r²SCAN+rVV10 single point, 16 runs (71 atoms): from 29 s (2×2×2 k-mesh) to 1.8 min (2×2×2 k-mesh, spin-polarised) on 16 vCPUs (AMD EPYC), summing to 20 min.", "r²SCAN+rVV10 single point, 2 runs (8 atoms): 9 s (72 k-points) and 13 s (243 k-points) on 4 vCPUs (AMD EPYC).", "Together these used 9.3 vCPU-hours.", "Its runs, timed or not, include those on the perfect crystal, but not any shared ones behind its element's energy."]}}